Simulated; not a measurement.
{"formula": "CsRb2PdF6", "space_group": "P2_1/c", "property": "Bader charges", "method": {"name": "r²SCAN, with Bader's analysis of the density", "program": "our DFT code", "known_error": "In our tests on over 100 crystals, our DFT code's and VASP's mean charges of an element differed by 0.01 e in the median, and by about 0.3 e at most, in perchlorates, where our DFT code's match a calculation with all the electrons."}, "notes": ["Sites are numbered by element in the order of the structure's list, and are given only where an element's atoms differ by 0.05 e or more.", "A Bader charge is not an oxidation state: in a salt it's usually smaller, and in an alloy it also counts how the atoms share the space.", "Our own script averages the atoms' charges, and gives any maximum of the density on a bond between two like atoms of a non-metal or metalloid to those atoms.", "The remaining notes are on the crystal's structure and ground state.", "r²SCAN can choose the wrong magnetic order, or give one to a crystal that really has none."], "caution": "The crystal's structure or ground state is in some doubt; see the notes after the results.", "values": {"mean_charges_e": {"Cs": 0.93, "Rb": 0.91, "Pd": 1.59, "F": -0.72}, "charges_of_unlike_sites_e": {"F1": -0.78, "F2": -0.69, "F3": -0.7}, "mean_basin_volumes_Å3": {"Cs": 35.2, "Rb": 27.0, "Pd": 12.5, "F": 16.9}}, "structure": {"cell": {"a": 6.64, "b": 6.476, "c": 11.101, "beta": 120.77}, "sites": [["Cs", "2a", 0, 0, 0], ["Rb", "4e", 0.2737, 0.0461, 0.7613], ["Pd", "2d", 0.5, 0, 0.5], ["F", "4e", 0.176, 0.042, 0.297], ["F", "4e", 0.3384, 0.6814, 0.0652], ["F", "4e", 0.4078, 0.243, 0.5687]], "relaxed_in": "r²SCAN", "starting_structure": "a calculated one from the Alexandria database"}, "ground_state": {"method": "r²SCAN", "program": "our DFT code", "energy_above_hull_meV_per_atom": 43, "magnetic_order": "antiferromagnetic", "kind_of_order_is_decided_in_this_method": false}, "notes_on_the_results": {"notes": ["The remaining notes are on the crystal's structure and ground state.", "The magnetic order is undecided, since the lowest states are too close to rank with confidence.", "Without a U, the gap in r²SCAN of a compound with moments on an open d shell can be several times too narrow."]}, "run_times": {"this_property": ["Our DFT code, r²SCAN single point with Bader charges (40 atoms, 48 k-points, spin-polarised): 1.9 min on 16 vCPUs (Intel Xeon)."]}}